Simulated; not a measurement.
{"formula": "C11H7ClO3", "space_group": "P-1", "property": "relaxed structure and formation energy", "method": {"name": "r²SCAN+rVV10", "program": "dft", "known_error": "On molecular and organic crystals with hydrogen in our tests, none with a Hubbard U, it put 14 formation energies 0.1 eV per atom below their measured enthalpies, and made volumes 5% too small, on average. Its competing phases and elements may have used any of our builds. Put on one zero, their energies agreed within 0.13 meV per atom in nine of ten, but about one magnetic run in fifty ended in another state."}, "notes": ["The hull is built from a list of measured and predicted phases of these elements, in the same method. Most of those were relaxed by a learned potential and then loosely by DFT, which in a few left the potential's cell as it was.", "The formation energy leaves out zero-point energy, which matters with so much hydrogen.", "The cohesive energy is relative to free atoms, and not to free molecules.", "An organic compound can lie far above the hull and still keep, since its bonds change only over high barriers.", "The groups are judged by their atoms' distances, and leave out bonds to metals.", "A label such as C1 counts that element's sites, in the structure's order.", "The formation energy is relative to graphite, H₂ molecules, O₂ molecules and Cl₂ molecules.", "Our list of phases has no other structure of this formula, so none was compared.", "In a crystal of molecules, the gap in r²SCAN+rVV10 was typically 35 to 45% narrower than by G₀W₀ in our tests."], "structure": {"cell": {"a": 3.739, "b": 5.994, "c": 19.828, "alpha": 82.17, "beta": 87.91, "gamma": 86.17}, "sites": [["C", "2i", 0.0158, 0.4434, 0.4007], ["C", "2i", 0.0672, 0.6028, 0.2772], ["C", "2i", 0.1176, 0.6236, 0.345], ["C", "2i", 0.1622, 0.7737, 0.2265], ["C", "2i", 0.1697, 0.9052, 0.1105], ["C", "2i", 0.2645, 0.8218, 0.3595], ["C", "2i", 0.3159, 0.9668, 0.241], ["C", "2i", 0.3264, 0.0984, 0.1187], ["C", "2i", 0.365, 0.9892, 0.3091], ["C", "2i", 0.3943, 0.2645, 0.059], ["C", "2i", 0.4264, 0.1396, 0.1858], ["H", "2i", 0.054, 0.5424, 0.7373], ["H", "2i", 0.1058, 0.6926, 0.6197], ["H", "2i", 0.0924, 0.8659, 0.0615], ["H", "2i", 0.171, 0.4882, 0.5626], ["H", "2i", 0.249, 0.3706, 0.4295], ["H", "2i", 0.4836, 0.1389, 0.3207], ["H", "2i", 0.4561, 0.5913, 0.9312], ["O", "2i", 0.0935, 0.7445, 0.1608], ["O", "2i", 0.2939, 0.2502, 0.0019], ["O", "2i", 0.408, 0.6981, 0.8037], ["Cl", "2i", 0.3227, 0.8579, 0.4438]], "relaxed_in": "r²SCAN+rVV10", "before_relaxation": {"source": "a measured one from the Crystallography Open Database", "space_group": "P-1", "cell": {"a": 3.824, "b": 6.111, "c": 19.962, "alpha": 81.83, "beta": 88.82, "gamma": 87.04}, "sites": [["C", "2i", 0.0081, 0.449, 0.3996], ["C", "2i", 0.0581, 0.6108, 0.277], ["C", "2i", 0.1099, 0.6293, 0.3443], ["C", "2i", 0.1539, 0.7802, 0.2266], ["C", "2i", 0.1648, 0.9127, 0.1109], ["C", "2i", 0.2599, 0.823, 0.3594], ["C", "2i", 0.3088, 0.9684, 0.2417], ["C", "2i", 0.3183, 0.1014, 0.1197], ["C", "2i", 0.3605, 0.9886, 0.3096], ["C", "2i", 0.3867, 0.2676, 0.0602], ["C", "2i", 0.4168, 0.1417, 0.187], ["H", "2i", 0.0426, 0.5171, 0.7349], ["H", "2i", 0.1025, 0.6673, 0.6203], ["H", "2i", 0.1096, 0.8932, 0.066], ["H", "2i", 0.1571, 0.4893, 0.569], ["H", "2i", 0.2176, 0.3861, 0.4242], ["H", "2i", 0.4643, 0.1156, 0.3214], ["H", "2i", 0.4912, 0.606, 0.9331], ["O", "2i", 0.085, 0.7514, 0.1609], ["O", "2i", 0.2961, 0.2523, 0.0032], ["O", "2i", 0.4212, 0.6988, 0.8023], ["Cl", "2i", 0.3208, 0.8564, 0.4435]]}}, "values": {"formation_energy_eV_per_atom": -0.23, "energy_above_hull_meV_per_atom": 288, "cohesive_energy_eV_per_atom": 5.28, "band_gap_eV": 2.6, "gap_is_direct": false, "least_direct_gap_eV": 2.63, "density_g_per_cm3": 1.68, "volume_Å3_per_atom": 9.98, "magnetic_order": "none", "covalent_groups_of_non_metals_per_formula_unit": {"C11H7ClO3": 1}, "dimensions_of_bonding": 0, "is_polar": false, "nearest_neighbours_Å": {"C–H": 1.08, "C–O": 1.22, "C–C": 1.36, "C–Cl": 1.74}, "neighbours": {"C1": "3 H at 1.09 Å and 1 C at 1.49 Å", "C2 and C9": "1 H at 1.08 Å and 2 C at 1.38 to 1.40 Å (C–C–C 120°)", "C3, C7 and C8": "3 C at 1.36 to 1.49 Å", "C4 and C11": "1 O at 1.23 to 1.37 Å and 2 C at 1.39 to 1.47 Å", "C5 and C10": "1 H at 1.08 to 1.10 Å, 1 O at 1.22 to 1.33 Å and 1 C at 1.36 to 1.46 Å (O–C–C 124 to 125°)", "C6": "2 C at 1.38 and 1.41 Å (122° apart) and 1 Cl at 1.74 Å", "H1, H2, H3, H4, H5, H6 and H7": "1 C at 1.08 to 1.10 Å", "O1": "2 C at 1.33 and 1.37 Å (119° apart)", "O2 and O3": "1 C at 1.22 to 1.23 Å", "Cl": "1 C at 1.74 Å"}, "lowest_mixture_of_other_formulas": [{"formula": "(H3O)Cl·2H2O", "space_group": "Cc", "share_of_atoms": 0.5, "formation_energy_eV_per_atom": -1.036, "structure_is_from": "the Materials Project"}, {"formula": "C", "share_of_atoms": 0.5}], "energy_above_that_mixture_meV_per_atom": 288}, "measured": ["Measured at 100 K: a = 3.824 Å, b = 6.111 Å, c = 19.962 Å, α = 81.83°, β = 88.82° and γ = 87.04° (Ishikawa, Acta Crystallographica E, 2014; COD 2239701). The relaxed volume is 4.8% smaller. In the measured cell, the relaxed fractional coordinates put every atom but H within 0.06 Å of its measured place, and every H within 0.22 Å. A measured place of H is often rough, above all where it was found with X-rays, which hardly see H and put it too near the atom that it is bonded to.", "Measured: volume 10.48 Å³/atom (100 K, diffraction).", "Measured: volume 10.87 Å³/atom (290 K, diffraction)."], "notes_on_the_results": {"notes": ["DFT reaches this structure both by itself and after a learned potential has taken the relaxation's first steps. No distortion of lower symmetry was looked for, except any that an order of spins or orbitals brings, so the crystal may be unstable against one.", "The strongest bonds, judged by their lengths, form separate C₁₁H₇O₃Cl groups, and the shortest contact between those is H–O at 2.16 Å. Between atoms other than H it is C–O at 3.12 Å.", "No moments survive from a start with parallel spins.", "The band gap is indirect, from the zone-boundary point k = (0, 0.5, 0) to Γ. The least direct gap lies at the zone-boundary point k = (0, 0.5, 0). Here k is in the reciprocal axes of the conventional cell."]}, "run_times": {"relaxation_and_ground_state": ["The learned potential PET-MAD, first guess at the structure, which DFT may not use (44 atoms): 30 s on 4 vCPUs (Intel Xeon).", "r²SCAN+rVV10 single point, 2 runs (44 atoms, spin-polarised): 10 s (20 k-points) and 11 s (18 k-points) on 16 vCPUs (Intel Xeon).", "r²SCAN+rVV10 relaxation, 4 runs (44 atoms): from 10 s (24 k-points, 2 steps) to 34 s (96 k-points, 2 steps) on 16 vCPUs (Intel Xeon), summing to 96 s.", "r²SCAN+rVV10 single point with band energies, 2 runs (44 atoms, 24 k-points): 19 s (bands at 113 k-points) and 20 s (bands at 77 k-points) on 16 vCPUs (Intel Xeon).", "Together these used 44 vCPU-minutes."]}}